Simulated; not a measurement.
{"formula": "KNaZnO2", "space_group": "C2/c", "property": "Bader charges", "method": {"name": "r²SCAN, with Bader's analysis of the density", "program": "our DFT code", "known_error": "In our tests on over 100 crystals, our DFT code's and VASP's mean charges of an element differed by 0.01 e in the median, and by about 0.3 e at most, in perchlorates, where our DFT code's match a calculation with all the electrons."}, "notes": ["A Bader charge is not an oxidation state: in a salt it's usually smaller, and in an alloy it also counts how the atoms share the space.", "Our own script averages the atoms' charges, and gives any maximum of the density on a bond between two like atoms of a non-metal or metalloid to those atoms.", "The remaining notes are on the crystal's structure and ground state.", "A measured crystal that otherwise matches it is reported with a distortion to a lower symmetry, which the calculated one lacks.", "The gap of an oxide of Zn, Cd, In or tetravalent Sn in r²SCAN is often half the real one."], "structure": {"cell": {"a": 6.986, "b": 9.611, "c": 5.514, "beta": 126.23}, "sites": [["K", "4e", 0, 0.1254, 0.25], ["Na", "4e", 0, 0.7711, 0.25], ["Zn", "4e", 0, 0.4901, 0.25], ["O", "8f", 0.181, 0.3925, 0.1326]], "relaxed_in": "r²SCAN", "starting_structure": "a measured one from the Crystallography Open Database"}, "values": {"mean_charges_e": {"K": 0.81, "Na": 0.84, "Zn": 1.16, "O": -1.41}, "mean_basin_volumes_Å3": {"K": 19.7, "Na": 8.2, "Zn": 11.6, "O": 17.6}}, "ground_state": {"method": "r²SCAN", "program": "our DFT code", "energy_above_hull_meV_per_atom": 0, "magnetic_order": "none"}, "notes_on_the_results": {"notes": ["The remaining notes are on the crystal's structure and ground state.", "The crystal's relaxation began in space group P2_1/c with 20 atoms in the primitive cell, and ended within 0.03 Å of the higher symmetry of space group C2/c."]}, "run_times": {"this_property": ["Our DFT code, r²SCAN single point with Bader charges (10 atoms, 288 k-points): 18 s on 4 vCPUs (AMD EPYC)."]}}